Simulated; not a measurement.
{"formula": "SrPd4Bi2", "space_group": "P4_2/mnm", "property": "orbital make-up of the electronic states", "method": {"name": "r²SCAN, with Löwdin's projections of the states", "program": "our DFT code", "known_error": "In our tests on 61 crystals, our DFT code and VASP agreed within 0.05 eV on a centre and 1 point on a share nine times in ten, but another choice of orbitals often changes a share by 10 to 60% of itself, and typically moves a centre by 0.1 eV, or by 0.3 for an early metal's d and 0.7 for a metal's p."}, "notes": ["Our DFT code projects the states on free atoms' orbitals, made orthogonal by Löwdin's method, and our own script averages over energy, so counts and shares are approximate.", "A shell's centre is the mean energy of the middle 80% of its filled states, over all its element's atoms, and its marks are the means around their 10% and 90% points. Its count includes its share of the bonds, so a formally empty shell has one too.", "Energies are from the Fermi level, and states are counted down to −12 eV, or −17 for Bi 6s and Bi 6p. A shell may have gaps between its marks, so its centre is a mean and needn't be a level. Weight in a distant band can pull a mark far out, and the centre too.", "Densities of states are of both spins, and are converged to about 5%, except beside narrow peaks and in dips. Those at the Fermi level are averaged over about 0.1 eV, so beside a steep edge they take in its tail.", "The rest of the states lies in shells that aren't named, such as most elements' outer s, or in no orbital, as between the atoms. Most metals' empty p shells aren't projected on, so their neighbours' counts and shares take in part of that weight.", "The empty d shell of Sr is projected on for the shares, and not for the counts.", "The d shell of Sr is wide enough to take in part of the neighbours' states, so its weight at the Fermi level can be too high.", "These states are calculated without spin–orbit coupling, which would split Bi 6p."], "structure": {"cell": {"a": 8.326, "c": 4.332}, "sites": [["Sr", "2a", 0, 0, 0], ["Pd", "8i", 0.1422, 0.5918, 0], ["Bi", "4f", 0.2823, 0.2823, 0]], "relaxed_in": "r²SCAN", "starting_structure": "a calculated one from the Alexandria database"}, "values": {"filled_shells": {"Pd 4d": {"electrons_per_atom": 9.4, "centre_eV": -2.71, "lower_mark_eV": -4.3, "upper_mark_eV": -1.2}, "Bi 6s": {"electrons_per_atom": 1.7, "centre_eV": -11.39, "lower_mark_eV": -11.9, "upper_mark_eV": -5.8}, "Bi 6p": {"electrons_per_atom": 3.6, "centre_eV": -3.19, "lower_mark_eV": -5.2, "upper_mark_eV": -0.5}}, "states_at_the_fermi_level_per_eV_per_atom": 0.41, "mean_states_per_eV_per_atom_in_ranges_from_the_fermi_level": {"−1.5 to 0 eV": 0.72, "−0.3 to 0 eV": 0.45, "0 to 0.3 eV": 0.47, "0 to 1.5 eV": 0.37}, "shares_at_the_fermi_level_percent": {"Pd 4d": 44, "Bi 6p": 37, "Sr 4d": 10, "Bi 6s": 1, "the rest": 8}, "states_at_the_fermi_level_per_eV_per_atom_of_its_element": {"Sr 4d": 0.29, "Pd 4d": 0.32, "Bi 6s": 0.017, "Bi 6p": 0.54}}, "ground_state": {"method": "r²SCAN", "program": "our DFT code", "energy_above_hull_meV_per_atom": 37, "magnetic_order": "none"}, "notes_on_the_results": {"notes": ["Within 1.5 eV of the Fermi level the density of states, per eV and atom and averaged over about 0.1 eV, is highest (0.98) at −1.35 eV. Within 1.5 eV of the Fermi level it is lowest (0.19) at the upper end of that range.", "The remaining notes are on the crystal's structure and ground state.", "Another structure of this formula, one built by analogy with a form of BaPd₄Bi₂, in space group I4/mcm, lies 31 meV per atom below the crystal."]}, "run_times": {"this_property": ["Our DFT code, r²SCAN single point with density of states, 2 runs (14 atoms, 200 k-points, 960-point k-mesh for the density of states): 39 to 53 s each on 16 vCPUs (Intel Xeon).", "Of these, the runs added for the analysis of the shells (methods run: r²SCAN) used 14 vCPU-minutes.", "Of these, the runs added for the analysis of the Fermi level (methods run: r²SCAN) used 10 vCPU-minutes.", "A calculation may also rest on runs that weren't added for it."]}}